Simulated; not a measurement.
{"formula": "Y2ZrIr2", "space_group": "Immm", "property": "electric field gradients and quadrupole couplings", "method": {"name": "r²SCAN", "program": "dft", "known_error": "These runs use's own PAW data, which differ from the ground state's."}, "notes": ["The gradients are for atoms at rest. Vzz is the tensor's principal value of largest size. A coupling is the size of eQVzz/h, for the isotope's tabulated quadrupole moment Q (Stone, IAEA, INDC(NDS)-0833, 2021).", "Spin–orbit coupling is left out, which can move the gradients at and beside Ir. In our tests it moved some heavy elements' by next to nothing, and Bi's in Bi₂Se₃ by over half."], "caution": "Some of these results are doubtful; see the notes after them.", "structure": {"cell": {"a": 4.154, "b": 5.92, "c": 9.031}, "sites": [["Y", "4i", 0, 0, 0.2962], ["Zr", "2b", 0, 0.5, 0.5], ["Ir", "4g", 0, 0.2802, 0]], "relaxed_in": "r²SCAN", "starting_structure": "a calculated one from the Alexandria database"}, "values": {"sites": {"Y": {"Vzz_1e21_V_per_m2": 4.46, "asymmetry": 0.86}, "Zr": {"Vzz_1e21_V_per_m2": 14.1, "asymmetry": 0.66, "isotope": "91Zr", "quadrupole_coupling_size_MHz": 59.9, "highest_NQR_line_MHz": 16.8}, "Ir": {"Vzz_1e21_V_per_m2": 17.5, "asymmetry": 0.39, "Vzz_axis": "along a", "isotope": "191Ir", "quadrupole_coupling_size_MHz": 346, "highest_NQR_line_MHz": 177}}}, "ground_state": {"method": "r²SCAN", "program": "dft", "energy_above_hull_meV_per_atom": 48, "magnetic_order": "none"}, "notes_on_the_results": {"notes": ["By Löwdin's projections in the DFT code, Ir's d orbitals hold 8.08 electrons, and dxy + dx²−y² − (dxz + dyz)/2 − dz² is −0.07, with z along the axis of Vzz. These counts move charge from anions to cations, so they compare only between sites with like neighbours, and to about 0.03 electron. A positive imbalance makes Vzz more positive, but uneven p orbitals, which aren't counted, often outweigh it.", "The gradient at Ir is less sure than the known error says.", "At Y and Zr, a coarser mesh of k-points may change the gradient by up to a quarter, or by 0.04 × 10²¹ V/m² where it is small.", "Where the asymmetry is near 1, Vzz's sign and axis say little."]}, "run_times": {"this_property": ["r²SCAN single point with electric field gradients (5 atoms, 3,600 k-points): 59 s on 4 vCPUs (Intel Xeon).", "r²SCAN single point with electric field gradients on a coarser k-mesh as a check (5 atoms, 1,728 k-points): 44 s on 4 vCPUs (Intel Xeon).", "r²SCAN single point (5 atoms, 864 k-points): 19 s on 4 vCPUs (AMD EPYC).", "Together these used 8.1 vCPU-minutes."]}}